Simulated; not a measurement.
{"formula": "AgIn(BF4)2", "space_group": "P-3", "property": "elastic stiffness", "method": {"name": "r²SCAN, from the stresses under strains of about 1% with the atoms relaxed, at 0 K", "program": "dft", "known_error": "In our tests of r²SCAN on semiconductors and insulators without moments, the bulk modulus was typically 6% from the measured one (167 crystals), and the shear modulus 4%, mostly too high (57)."}, "notes": ["The constants are the independent ones, in Voigt's notation, with x along a and y in the plane of a and b.", "The first three moduli are a polycrystal's, as Hill's means of Reuss's and Voigt's bounds, and they give the sound speeds and the Debye temperature. The hydrostatic bulk modulus is a single crystal's, in the limit of zero pressure. The minimum conductivity is Cahill's estimate of what vibrations alone would carry in the same solid fully disordered, at high temperature, and isn't the crystal's.", "An elastically stable crystal can still have unstable vibrations.", "The remaining notes are on the crystal's structure and ground state.", "r²SCAN puts Cu's and Ag's filled d levels too high, so such a compound's gap is typically 1 to 2 eV too narrow, and can close."], "caution": "Some of these results are doubtful; see the notes after them.", "values": {"bulk_modulus_GPa": 11.8, "shear_modulus_GPa": 3.7, "young_modulus_GPa": 10.2, "poisson_ratio": 0.36, "elastically_stable": true, "elastic_constants_GPa": {"C11": 18.3, "C12": 9.9, "C13": 8.9, "C33": 15.1, "C44": 4.8, "C14": 0.9, "C15": 2.4}, "density_g_per_cm3": 3.66, "hydrostatic_bulk_modulus_GPa": 11.8, "bulk_modulus_bounds_GPa": [11.8, 11.9], "shear_modulus_bounds_GPa": [3.1, 4.4], "universal_anisotropy_index": 2.0, "bulk_over_shear_modulus": 3.16, "young_moduli_along_x_y_z_GPa": [8.6, 8.6, 9.5], "linear_compressibilities_along_x_y_z_per_TPa": [23.2, 23.2, 38.9], "longitudinal_sound_speed_km_per_s": 2.14, "transverse_sound_speed_km_per_s": 1.01, "mean_sound_speed_km_per_s": 1.14, "debye_temperature_K": 137, "minimum_lattice_thermal_conductivity_W_per_m_K": 0.38}, "structure": {"cell": {"a": 5.005, "c": 8.287}, "sites": [["Ag", "1a", 0, 0, 0], ["In", "1b", 0, 0, 0.5], ["B", "2d", "1/3", "2/3", 0.2515], ["F", "2d", "1/3", "2/3", 0.422], ["F", "6g", 0.0707, 0.3995, 0.1975]], "relaxed_in": "r²SCAN", "starting_structure": "a calculated one from the Alexandria database"}, "ground_state": {"method": "r²SCAN", "program": "dft", "energy_above_hull_meV_per_atom": 48, "magnetic_order": "none"}, "notes_on_the_results": {"notes": ["The crystal is so anisotropic that its polycrystal's shear modulus, and what follows from that, is only a rough guide."]}, "run_times": {"this_property": ["r²SCAN relaxation in a fixed cell for the elastic constants, 5 runs (12 atoms, 150 k-points): from 7 s (1 step) to 27 s (6 steps) on 16 vCPUs (AMD EPYC), summing to 93 s."]}}